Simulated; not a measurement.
{"formula": "SrV6O11", "space_group": "Cc", "property": "phonon spectrum", "method": {"name": "harmonic phonons by finite displacements in r²SCAN+U", "program": "The DFT code for the forces and phonopy 4.13 for the interpolation, with our own scripts for the force constants and sums", "known_error": "In our tests of r²SCAN on magnetic insulators, mostly with a U, the highest optical frequency at Γ, without any longitudinal shift, was typically 1% from the measured one and at worst 35% (17 crystals), and the entropy, which lacks the spins' part, up to 22% too low (4)."}, "notes": ["The force constants are from frozen waves at 6 distinct wavevectors, on a superlattice that is at least 11 Å across.", "The LO–TO splitting is from Born charges and ε∞ found by perturbation theory with PBEsol+U, on the crystal as relaxed in PBEsol+U, with a U of 2.4 eV on V, so the longitudinal modes and the highest frequency are less sure than the rest.", "The optical frequencies at Γ are without the shift of the longitudinal modes.", "The sums over the modes are given whether or not the crystal survives to each temperature, and leave out anharmonicity, thermal expansion and the spins' part.", "The forces are those of its calculated ferrimagnetic order at 0 K.", "An instability between the calculated wavevectors could be missed, as could a weak one to a uniform strain.", "The Debye temperature is that of a Debye spectrum with the same mean frequency, and can lie far from the usual one, which rests on the sound waves.", "The dispersion's lines are in the reciprocal axes of the conventional cell, and run from Γ up to the wave that doubles the primitive cell. A point with * is interpolated, which is least sure for the lowest branches, and can make a real mode imaginary. At ζ = 0 the longitudinal modes have their shift for that direction. Only the lowest and the highest modes are listed, and … stands for the rest.", "Wavevectors q are in the reciprocal axes of the conventional cell. After ≡ comes the shortest equivalent one.", "The remaining notes are on the crystal's structure and ground state.", "In our tests on oxides, the gap in r²SCAN with a U missed measured ones by 0.5 eV on average, and was about as often too wide as too narrow.", "r²SCAN+U can choose the wrong magnetic order, or give one to a crystal that really has none.", "With a U, an order of the d orbitals can distort a crystal far more than it really does."], "caution": "Some of these results are doubtful; see the notes after them.", "structure": {"cell": {"a": 5.865, "b": 9.997, "c": 13.029, "beta": 90.26}, "sites": [["Sr", "4a", 0, 0.1691, 0], ["V", "4a", 0.0009, 0.4993, 0.6049], ["V", "4a", 0.0056, 0.0025, 0.7487], ["V", "4a", 0.0057, 0.1631, 0.4974], ["V", "4a", 0.0069, 0.499, 0.893], ["V", "4a", 0.2531, 0.2481, 0.7483], ["V", "4a", 0.2553, 0.2507, 0.2496], ["O", "4a", 0.0029, 0.1624, 0.3396], ["O", "4a", 0.0041, 0.1622, 0.6572], ["O", "4a", 0.006, 0.3272, 0.1674], ["O", "4a", 0.01, 0.3251, 0.8309], ["O", "4a", 0.0104, 0.3491, 0.4991], ["O", "4a", 0.2325, 0.4223, 0.9997], ["O", "4a", 0.2444, 0.0841, 0.8317], ["O", "4a", 0.2449, 0.085, 0.1672], ["O", "4a", 0.2698, 0.0825, 0.4989], ["O", "4a", 0.2746, 0.4138, 0.3309], ["O", "4a", 0.2761, 0.4141, 0.6697]], "relaxed_in": "r²SCAN+U (U = 1 eV on V)", "starting_structure": "a measured one from the Crystallography Open Database"}, "values": {"has_imaginary_modes": false, "highest_frequency_cm-1": 767, "optical_frequencies_at_gamma_cm-1": [84, 88, 91, 95, 96, 97, 110, 113, 126, 138, 149, 158, 164, 170, 174, 178, 182, 186, 187, 191, 197, 203, 206, 207, 211, 213, 221, 223, 223, 227, 232, 244, 246, 256, 261, 277, 287, 300, 302, 304, 310, 315, 322, 323, 328, 331, 335, 353, 355, 359, 361, 371, 373, 378, 379, 390, 394, 395, 405, 416, 416, 423, 423, 425, 427, 438, 438, 442, 447, 448, 452, 456, 462, 462, 476, 479, 486, 488, 493, 496, 496, 500, 501, 517, 519, 523, 527, 531, 537, 563, 573, 575, 577, 588, 591, 615, 615, 634, 659, 660, 670, 676, 678, 734, 738], "highest_longitudinal_frequency_at_gamma_cm-1": 746, "frequencies_at_zone_boundary_cm-1": {"q = (0, 0, 1/2)": [51, 51, 55, 55, 93, 93, 98, 98, 108, 108, 112, 112, 135, 135, 164, 164, 169, 169, 176, 176, 186, 186, 201, 201, 204, 204, 210, 210, 221, 221, 228, 228, 242, 242, 248, 248, 259, 259, 284, 284, 300, 300, 308, 308, 316, 316, 322, 322, 334, 334, 360, 360, 362, 362, 375, 375, 378, 378, 389, 389, 411, 411, 420, 420, 424, 424, 431, 431, 440, 440, 446, 446, 454, 454, 462, 462, 474, 474, 486, 486, 491, 491, 497, 497, 500, 500, 519, 519, 527, 527, 536, 536, 569, 569, 576, 576, 591, 591, 616, 616, 658, 658, 672, 672, 678, 678, 736, 736], "q = (1, 0, 0) ≡ (0, 1, 0)": [77, 81, 99, 100, 112, 116, 120, 126, 126, 138, 143, 146, 151, 151, 153, 166, 179, 182, 187, 196, 197, 200, 210, 216, 218, 221, 227, 241, 243, 250, 250, 252, 258, 262, 265, 267, 268, 278, 283, 290, 295, 301, 301, 308, 314, 317, 319, 326, 344, 345, 346, 351, 358, 365, 366, 370, 379, 379, 385, 387, 395, 395, 396, 407, 408, 412, 418, 423, 438, 442, 442, 446, 447, 447, 466, 468, 473, 473, 479, 481, 490, 493, 503, 506, 517, 527, 527, 531, 539, 540, 545, 545, 567, 576, 578, 582, 595, 600, 613, 615, 617, 625, 664, 670, 680, 682, 762, 767], "q = (1, 0, 1/2) ≡ (0, 1, 1/2)": [80, 80, 100, 100, 115, 115, 125, 125, 134, 134, 140, 140, 153, 153, 162, 162, 176, 176, 189, 189, 198, 198, 214, 214, 221, 221, 235, 235, 244, 244, 255, 255, 259, 259, 268, 268, 274, 274, 282, 282, 297, 297, 304, 304, 316, 316, 323, 323, 348, 348, 355, 355, 359, 359, 366, 366, 377, 377, 391, 391, 394, 394, 401, 401, 409, 409, 420, 420, 440, 440, 445, 445, 448, 448, 467, 467, 470, 470, 479, 479, 494, 494, 504, 504, 522, 522, 529, 529, 540, 540, 544, 544, 570, 570, 582, 582, 597, 597, 616, 616, 620, 620, 668, 668, 681, 681, 764, 764], "q = (1/2, 1/2, 0)": [85, 95, 99, 101, 103, 106, 112, 128, 134, 140, 142, 148, 149, 160, 163, 167, 173, 180, 181, 187, 192, 198, 205, 207, 217, 219, 223, 227, 233, 239, 245, 247, 250, 256, 258, 260, 265, 266, 284, 286, 293, 296, 300, 302, 306, 308, 320, 337, 340, 343, 349, 352, 357, 363, 364, 374, 378, 380, 386, 389, 392, 395, 400, 406, 409, 417, 422, 425, 433, 439, 446, 449, 450, 456, 461, 467, 469, 470, 476, 482, 488, 493, 497, 506, 508, 517, 525, 532, 535, 540, 546, 554, 561, 568, 581, 586, 598, 610, 620, 627, 639, 642, 662, 669, 692, 694, 721, 754], "q = (1/2, 1/2, 1/2)": [88, 92, 98, 100, 105, 106, 120, 132, 135, 137, 141, 144, 154, 156, 163, 167, 172, 178, 182, 187, 191, 199, 202, 207, 213, 217, 227, 228, 235, 240, 243, 248, 251, 254, 258, 261, 265, 268, 278, 291, 292, 293, 299, 300, 305, 308, 319, 337, 343, 347, 351, 353, 355, 361, 363, 372, 376, 381, 387, 388, 394, 396, 400, 406, 407, 418, 421, 427, 430, 441, 444, 451, 455, 458, 459, 467, 468, 472, 475, 479, 488, 494, 497, 506, 508, 515, 528, 531, 536, 541, 548, 553, 561, 568, 581, 586, 599, 609, 620, 628, 639, 642, 662, 668, 692, 694, 721, 753]}, "dispersion_cm-1": {"(ζ, 0, 0)": {"ζ = 0": [0, 0, 0, 84, 88, 93, 95, 96, 106, 110, 113, 133, 138, 156, 162, 164, 170, "…", 670, 678, 680, 735, 738], "ζ = 1/2*": [87, 94, 95, 101, 101, 104, 113, 124, 140, 142, 146, 151, 156, 167, 170, "…", 665, 692, 693, 736, 743], "ζ = 1": [77, 81, 99, 100, 112, 116, 120, 126, 126, 138, 143, 146, 151, 151, 153, 166, "…", 670, 680, 682, 762, 767]}, "(0, ζ, 0)": {"ζ = 0": [0, 0, 0, 85, 88, 91, 95, 96, 97, 113, 113, 126, 149, 157, 158, 164, 170, "…", 676, 677, 701, 734, 746], "ζ = 1/2*": [54, 66, 82, 101, 102, 108, 110, 111, 114, 118, 136, 141, 147, 149, 156, "…", 676, 679, 689, 750, 758], "ζ = 1": [77, 81, 99, 100, 112, 116, 120, 126, 126, 138, 143, 146, 151, 151, 153, 166, "…", 670, 680, 682, 762, 767]}, "(0, 0, ζ)": {"ζ = 0": [0, 0, 0, 84, 88, 91, 95, 96, 97, 110, 113, 130, 138, 158, 159, 164, 174, "…", 672, 677, 678, 735, 738], "ζ = 1/4*": [26, 28, 50, 74, 75, 96, 97, 97, 103, 109, 110, 131, 135, 150, 159, "…", 672, 677, 678, 735, 737], "ζ = 1/2": [51, 51, 55, 55, 93, 93, 98, 98, 108, 108, 112, 112, 135, 135, 164, 164, 169, 169, 176, 176, 186, 186, 201, 201, 204, 204, 210, 210, 221, 221, "…", 616, 616, 658, 658, 672, 672, 678, 678, 736, 736]}}, "density_of_states": {"bin_width_cm-1": 40, "percent_of_modes": [0, 1, 7, 5, 8, 9, 7, 6, 7, 8, 8, 8, 7, 5, 4, 5, 3, 1, 2, 0]}, "mean_frequency_cm-1": 366, "mean_frequency_by_element_cm-1": {"Sr": 109, "V": 288, "O": 432}, "debye_temperature_of_the_mean_frequency_K": 702, "widest_gap_cm-1": 20, "branch_groups": [{"branches": 106, "range_cm-1": [0, 701], "kinetic_energy_percent": {"O": 61, "V": 34}}, {"branches": 2, "range_cm-1": [721, 767], "kinetic_energy_percent": {"O": 83, "V": 17}}], "zero_point_energy_meV_per_atom": 68.0, "vibrational_free_energy_meV_per_atom": {"50 K": 68, "100 K": 67, "200 K": 60, "298 K": 45, "600 K": -35, "1000 K": -197}, "vibrational_entropy_J_per_K_mol_atoms": {"50 K": 0.7, "100 K": 3.5, "200 K": 10.8, "298 K": 17.5, "600 K": 32.5, "1000 K": 44.6}, "isochoric_heat_capacity_J_per_K_mol_atoms": {"50 K": 2.0, "100 K": 6.6, "200 K": 14.7, "298 K": 19.0, "600 K": 23.1, "1000 K": 24.3}, "isochoric_specific_heat_at_298_K_J_per_g_K": 0.6, "mean_on_site_force_constant_N_per_m": {"Sr": 73, "V": 304, "O": 198}, "rms_displacement_along_one_axis_at_298_K_Å": {"Sr": 0.093, "V": 0.062, "O": 0.075}, "rms_displacement_along_one_axis_at_0_K_Å": {"Sr": 0.044, "V": 0.038, "O": 0.054}, "rms_displacement_by_axis_at_298_K_Å": {"Sr": {"a": 0.099, "b": 0.089, "c": 0.09}, "V": {"a": 0.061, "b": 0.061, "c": 0.065}, "O": {"a": 0.075, "b": 0.076, "c": 0.074}}}, "ground_state": {"method": "r²SCAN+U", "program": "dft", "energy_above_hull_meV_per_atom": 6, "magnetic_order": "ferrimagnetic"}, "notes_on_the_results": {"notes": ["The zone's boundary is listed only where a wave doubles the cell. The softest mode there has 52% of its kinetic energy on V, 28% on O and 19% on Sr, and moves the atoms mostly along b.", "Its d or f orbitals are ordered, and how its modes split depends on which of their states the search found.", "The remaining notes are on the crystal's structure and ground state.", "The crystal's structure is within 0.1 Å of space group Ama2.", "The crystal's relaxation began in space group P6_3mc with 36 atoms in the primitive cell, and didn't keep that symmetry."]}, "run_times": {"this_property": ["r²SCAN+U single point, 355 runs (spin-polarised): from 3.4 min (36 atoms, 192 k-points) to 31 min (72 atoms, 96 k-points) on 16 vCPUs, summing to 58 h.", "The DFT code, 134 runs: 7.8 to 20 min each on 16 vCPUs (AMD EPYC), summing to 27 h.", "PBEsol+U single point, 3 runs (36 atoms, spin-polarised): from 23 s (32 k-points) to 77 s (128 k-points) on 16 vCPUs (AMD EPYC), summing to 2.2 min.", "PBEsol+U search for the lowest filling of the orbitals (36 atoms, 9 k-points, spin-polarised, light settings): 4.8 min on 4 vCPUs (AMD EPYC).", "PBEsol+U relaxation, 2 runs (36 atoms, spin-polarised): 88 s (120 k-points, 2 steps) and 2.3 min (50 k-points, 11 steps) on 16 vCPUs (AMD EPYC).", "PBEsol+U single point with band energies, 2 runs (36 atoms, 120 k-points, spin-polarised): 82 s (bands at 38 k-points) and 2.4 min (bands at 106 k-points) on 16 vCPUs (AMD EPYC).", "PBEsol+U DFPT permittivity and Born charges with their ground state (36 atoms, 120 k-points, 240-point k-mesh for the field's response in a reduced basis, spin-polarised): 43 min on 32 vCPUs (Intel Xeon).", "A run, 3 runs: 2 to 13 s each on 4 vCPUs (AMD EPYC), summing to 20 s.", "Together these used 1374 vCPU-hours."]}}